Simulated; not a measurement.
{"formula": "CaWO4", "space_group": "I4_1/a", "property": "Raman spectrum", "method": {"name": "harmonic modes at Γ, from force constants, Born charges and Raman tensors by perturbation theory in r²SCAN, with Placzek's formula for a powder's areas at 532 nm and 300 K, off resonance", "program": "The DFT code, with our own scripts for the modes, their symmetries and their areas", "known_error": "In our tests on 40 insulators, half of 110 measured Raman lines were met within 1.4%, and nine in ten within 7%; the line of largest area was the one that is measured strongest in 8 of 10 crystals (whose spectra we took from memory), and no efficiency was set against a measured one."}, "notes": ["Strongest means of largest area. Widths aren't calculated, and a narrow line may stand taller.", "Only a few kinds of bond are examined in naming a mode's motion, so it may also stretch others.", "The values leave out spin–orbit coupling.", "The remaining notes are on the crystal's structure and ground state.", "In a wide-gap oxide of Ti, V, Nb, Ta, Mo or W, the gap in r²SCAN is typically 0 to 15% below the measured edge of absorption, by our tests."], "structure": {"origin_choice": 2, "cell": {"a": 5.243, "c": 11.341}, "sites": [["Ca", "4a", 0, 0.25, 0.125], ["W", "4b", 0, 0.25, 0.625], ["O", "16f", 0.1535, 0.0087, 0.711]], "relaxed_in": "r²SCAN", "starting_structure": "a calculated one from the Materials Project"}, "values": {"lines_allowed_by_symmetry": 13, "strongest_line_cm-1": 920, "strongest_line_percent_of_area": 38, "strongest_line_efficiency_1e-9_per_cm_per_sr": 340, "total_efficiency_1e-9_per_cm_per_sr": 900, "lines": [{"frequency_cm-1": 85, "symmetry": "Bg", "area_percent_of_strongest": 31, "kinetic_energy_and_motion": "W 84%; shifts WO₄ groups"}, {"frequency_cm-1": 119, "symmetry": "Eg", "area_percent_of_strongest": 14, "kinetic_energy_and_motion": "W 81%, O 17%; shifts WO₄ groups"}, {"frequency_cm-1": 195, "symmetry": "Eg", "area_percent_of_strongest": 3, "kinetic_energy_and_motion": "Ca 94%"}, {"frequency_cm-1": 216, "symmetry": "Ag", "area_percent_of_strongest": 13, "kinetic_energy_and_motion": "O 100%; turns WO₄ groups"}, {"frequency_cm-1": 223, "symmetry": "Bg", "area_percent_of_strongest": "<1", "kinetic_energy_and_motion": "Ca 94%"}, {"frequency_cm-1": 277, "symmetry": "Eg", "area_percent_of_strongest": 2, "kinetic_energy_and_motion": "O 93%; turns WO₄ groups"}, {"frequency_cm-1": 333, "symmetry": "Bg", "area_percent_of_strongest": 29, "kinetic_energy_and_motion": "O 96%; bends WO₄ groups"}, {"frequency_cm-1": 333, "symmetry": "Ag", "area_percent_of_strongest": 39, "kinetic_energy_and_motion": "O 100%; bends WO₄ groups"}, {"frequency_cm-1": 403, "symmetry": "Bg", "area_percent_of_strongest": 9, "kinetic_energy_and_motion": "O 97%; bends WO₄ groups"}, {"frequency_cm-1": 406, "symmetry": "Eg", "area_percent_of_strongest": 6, "kinetic_energy_and_motion": "O 96%; bends WO₄ groups"}, {"frequency_cm-1": 799, "symmetry": "Eg", "area_percent_of_strongest": 10, "kinetic_energy_and_motion": "O 89%; stretches W–O antisymmetrically"}, {"frequency_cm-1": 840, "symmetry": "Bg", "area_percent_of_strongest": 6, "kinetic_energy_and_motion": "O 87%; stretches W–O antisymmetrically"}, {"frequency_cm-1": 920, "symmetry": "Ag", "area_percent_of_strongest": 100, "kinetic_energy_and_motion": "O 100%; stretches W–O symmetrically"}], "optical_modes_by_where_symmetry_allows_them": {"Raman": "3Ag + 5Bg + 5Eg", "infrared": "4Au + 4Eu", "neither Raman nor infrared": "3Bu"}, "mean_electronic_permittivity": 3.6}, "measured": ["The measured highest Raman-active phonon that isn't an LO mode is 910 cm⁻¹, by Raman scattering, on a single crystal (Frank et al., Crystals, 2019).", "A measured frequency includes anharmonicity, which a harmonic one leaves out, and a mode that the measurement doesn't see can lie higher.", "Measured: electronic permittivity 3.65 (scheelite, in the basal plane).", "Measured: electronic permittivity 3.4 (in the basal plane).", "Measured: electronic permittivity 3.5 (single crystal, along c)."], "ground_state": {"method": "r²SCAN", "program": "dft", "energy_above_hull_meV_per_atom": 0, "magnetic_order": "none"}, "notes_on_the_results": {"notes": ["This crystal's measured lines, matched by symmetry and order, are as quoted by Manjón et al. (arXiv:cond-mat/0605647).", "In the vibration at 920 cm⁻¹, with the largest move of an atom taken as 0.1 Å, the first-order changes of length include +0.10 Å for W–O (1.79 Å long) and −0.07 to −0.05 Å for Ca–O (2.44 to 2.47 Å long, and changing most at 2.44).", "A separate calculation of its harmonic spectrum, by frozen waves, found no imaginary mode at its own wavevectors.", "The remaining notes are on the crystal's structure and ground state.", "The crystal's relaxation began in space group C2/c with 12 atoms in the primitive cell, and ended within 0.03 Å of the higher symmetry of space group I4_1/a.", "An estimate puts this formula's other structure higher. It rests on a stored DFT result in the DFT code's r²SCAN+rVV10, shifted by a fit to the scale of the DFT code's r²SCAN. Only the shift depends on a structure that a learned potential relaxed."]}, "run_times": {"this_property": ["r²SCAN DFPT Γ-point phonons, permittivity and Born charges with their ground state (12 atoms, 60 k-points, further k-points of its own for the field's response): 18 s on 16 vCPUs (AMD EPYC).", "r²SCAN DFPT Raman tensors and χ⁽²⁾ with their ground state (12 atoms, 3×3×3 k-mesh, 4×4×4 k-mesh for the density and further k-points of its own for the field's response): 34 s on 16 vCPUs (AMD EPYC).", "Together these used 14 vCPU-minutes."]}}